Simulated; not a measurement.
{"material": "amorphous P₀.₇Ga₀.₃O₁.₈₉N₀.₂₁ on 4H-SiC", "family": "amorphous insulators on GaN and silicon carbide", "design": {"channel": "4H-SiC", "host": "P", "guest": "Ga", "share": 0.3, "nitrogen": 0.1}, "what": "one cell of amorphous P₀.₇Ga₀.₃O₁.₈₉N₀.₂₁", "formula": "Ga11N7O71P26", "method": "Quenched from the melt with the learned potential PET-MAD, which also gave the vibrations, and relaxed with its cell in r²SCAN (our DFT code). The gap with vibrations is from one snapshot, so its difference from the gap at rest is noisy. A gap is at Γ. It passes over one filled level for every 20 anions, and up to as many empty ones that are spread over fewer than ten atoms. The optical permittivity is from r²SCAN in VASP.", "check_against_measurements": {"summary": "Barriers for holes were compared with 18 photoemission values from three groups, mostly of simple oxides on GaN. A change of insulator within one group's values was 0.63 eV off, against 1.03 eV for predicting no change, but among the metal oxides alone it was hardly better than predicting no change. Barriers for electrons failed the same check (1.6 eV off, no better than no change), and oxynitrides, the interface's own dipole and the other properties are unchecked.", "properties": {"barrier for holes": {"bar": "missed, with an error in a change of 0.63 eV, where 0.5 was allowed and predicting no change gives 1.03", "least_change_taken_as_resolved": "0.65 eV"}}, "failed": {"barrier for electrons": "an error in a change of 1.63 eV, against a bar of 0.50 and 1.60 for predicting no change"}}, "known_limit": "Against 12 measured cases on GaN and SiC, ten of this method's conduction edges were within about 0.8 eV, as often high as low. MgO's was about 3 eV too low, and that of an oxide of Al and Ti 1.5 eV too high. So a change in the barrier for electrons between insulators was no better than predicting none.", "caveats": ["By our own rule, a cell is partly crystallised if its cations' strongest Bragg peak is over half a perfect crystal's. Glassy ones have 0.15 to 0.4 of it, and some lie between.", "The hybrid's gaps of these glasses can miss those of real films by about 2 eV either way. Silica's is 9.9 eV against a measured 8.9 (Afanas'ev and Stesmans, 2000), and MgO's barriers on GaN are 2.3 eV for holes and 0.1 for electrons, against a measured 1.2 and 2.8 (Supardan and colleagues, 2019)."], "quench_ps": 15.0, "partly_crystallised": false, "density_g_cm3": 2.75, "optical_permittivity_zz": 2.343, "gap_ev": {"r2scan": 4.696, "hse06": 5.884, "dielectric_dependent_pbe0": 8.564, "dielectric_dependent_pbe0_with_vibrations": 8.161}, "cations": {"Ga": {"anions_around": 4.364, "median_bond_angstrom": 1.858}, "P": {"anions_around": 4.0, "median_bond_angstrom": 1.544}}, "largest_force_left_ev_angstrom": 0.026, "structure_from_learned_potential": {"lattice_angstrom": [[11.992, 0.0, 0.0], [0.0, 11.992, 0.0], [0.0, 0.0, 11.992]], "sites_fractional": [["N", 0.9467, 0.5475, 0.1536], ["O", 0.114, 0.595, 0.9192], ["O", 0.3155, 0.534, 0.245], ["O", 0.3403, 0.1472, 0.0467], ["P", 0.4645, 0.9398, 0.1661], ["P", 0.7257, 0.4537, 0.4343], ["Ga", 0.9074, 0.8452, 0.3427], ["P", 0.4139, 0.7654, 0.3149], ["O", 0.0607, 0.0831, 0.4209], ["O", 0.9561, 0.3185, 0.6843], ["O", 0.5908, 0.9628, 0.1214], ["P", 0.5991, 0.1377, 0.3938], ["O", 0.4411, 0.6304, 0.7598], ["O", 0.8823, 0.9256, 0.2129], ["Ga", 0.23, 0.6432, 0.1725], ["P", 0.6151, 0.9161, 0.7919], ["Ga", 0.8338, 0.2725, 0.5896], ["O", 0.9193, 0.7578, 0.0904], ["O", 0.7805, 0.4276, 0.3235], ["Ga", 0.6167, 0.2895, 0.725], ["O", 0.6914, 0.9841, 0.5577], ["P", 0.4411, 0.5526, 0.2377], ["O", 0.2363, 0.1769, 0.5533], ["P", 0.6563, 0.894, 0.0271], ["O", 0.8619, 0.031, 0.428], ["O", 0.1145, 0.0054, 0.2332], ["P", 0.9409, 0.1315, 0.3947], ["O", 0.0164, 0.3797, 0.0437], ["O", 0.2969, 0.755, 0.2699], ["O", 0.4793, 0.5023, 0.5479], ["O", 0.8112, 0.36, 0.076], ["O", 0.7908, 0.4126, 0.5339], ["O", 0.3266, 0.2837, 0.1964], ["P", 0.4606, 0.1028, 0.793], ["O", 0.2636, 0.5905, 0.649], ["O", 0.7278, 0.8961, 0.7561], ["N", 0.1963, 0.0114, 0.9672], ["O", 0.5162, 0.3046, 0.6079], ["O", 0.049, 0.8782, 0.39], ["P", 0.7399, 0.9723, 0.448], ["P", 0.2795, 0.0907, 0.6264], ["P", 0.6635, 0.5247, 0.8413], ["O", 0.3745, 0.146, 0.7086], ["O", 0.2622, 0.6943, 0.0318], ["N", 0.4742, 0.6454, 0.3387], ["O", 0.6079, 0.3913, 0.4336], ["O", 0.5316, 0.1993, 0.828], ["N", 0.3829, 0.9343, 0.0648], ["P", 0.4995, 0.3824, 0.511], ["O", 0.2637, 0.7087, 0.8263], ["P", 0.3197, 0.0258, 0.9977], ["P", 0.1815, 0.7025, 0.9322], ["O", 0.1917, 0.0493, 0.7205], ["O", 0.4941, 0.0966, 0.4564], ["O", 0.395, 0.0402, 0.8836], ["O", 0.6125, 0.7767, 0.0228], ["O", 0.1495, 0.1985, 0.1215], ["O", 0.6939, 0.5771, 0.4489], ["P", 0.0917, 0.933, 0.9486], ["Ga", 0.1864, 0.4552, 0.9333], ["O", 0.6065, 0.4309, 0.7772], ["P", 0.8939, 0.8912, 0.0907], ["O", 0.0945, 0.3833, 0.829], ["P", 0.004, 0.3038, 0.7973], ["O", 0.2594, 0.3325, 0.0013], ["O", 0.5814, 0.5555, 0.9345], ["O", 0.6634, 0.0246, 0.3504], ["O", 0.5418, 0.7205, 0.5926], ["P", 0.3076, 0.5996, 0.7612], ["O", 0.9356, 0.1515, 0.2707], ["N", 0.783, 0.9138, 0.0251], ["O", 0.745, 0.2254, 0.6983], ["P", 0.5407, 0.696, 0.7159], ["Ga", 0.8009, 0.4818, 0.1792], ["O", 0.9889, 0.0683, 0.6465], ["O", 0.0901, 0.7036, 0.1993], ["Ga", 0.5486, 0.6198, 0.4755], ["O", 0.0463, 0.3847, 0.2558], ["N", 0.9992, 0.9639, 0.0449], ["O", 0.5052, 0.4438, 0.2472], ["O", 0.1559, 0.5031, 0.1096], ["P", 0.119, 0.9807, 0.3564], ["Ga", 0.0264, 0.1014, 0.1456], ["O", 0.0574, 0.1826, 0.8137], ["Ga", 0.6043, 0.6283, 0.0642], ["P", 0.9679, 0.6759, 0.185], ["P", 0.0473, 0.4529, 0.155], ["O", 0.9196, 0.2292, 0.4686], ["O", 0.5324, 0.8111, 0.7798], ["O", 0.4305, 0.0133, 0.2607], ["O", 0.6021, 0.952, 0.9187], ["Ga", 0.3873, 0.9886, 0.4294], ["O", 0.3064, 0.5023, 0.8437], ["O", 0.782, 0.5188, 0.8677], ["P", 0.0618, 0.069, 0.7429], ["O", 0.4647, 0.6109, 0.1273], ["N", 0.1039, 0.8061, 0.9319], ["O", 0.4114, 0.3369, 0.4316], ["O", 0.9296, 0.1859, 0.0516], ["O", 0.4869, 0.8189, 0.2161], ["Ga", 0.4479, 0.304, 0.2854], ["O", 0.5605, 0.2008, 0.287], ["O", 0.772, 0.8537, 0.4108], ["O", 0.5377, 0.011, 0.7374], ["O", 0.6467, 0.6338, 0.7516], ["P", 0.262, 0.2459, 0.0938], ["O", 0.9048, 0.7012, 0.2925], ["O", 0.4292, 0.838, 0.4169], ["P", 0.9104, 0.3052, 0.0209], ["O", 0.7063, 0.5917, 0.1616], ["O", 0.6835, 0.1972, 0.4613], ["O", 0.2363, 0.9718, 0.3957], ["O", 0.0355, 0.9787, 0.8328], ["O", 0.3385, 0.9876, 0.5833], ["O", 0.9056, 0.3087, 0.8886]]}, "structure_after_r2scan": {"lattice_angstrom": [[11.7, -0.046, 0.225], [-0.046, 12.078, 0.186], [0.225, 0.186, 12.0]], "sites_fractional": [["N", 0.9453, 0.5437, 0.1505], ["O", 0.1151, 0.6067, 0.9173], ["O", 0.3101, 0.5324, 0.2481], ["O", 0.3433, 0.1495, 0.0452], ["P", 0.4603, 0.9378, 0.1631], ["P", 0.731, 0.4472, 0.4338], ["Ga", 0.8936, 0.8284, 0.345], ["P", 0.4118, 0.7603, 0.3136], ["O", 0.0504, 0.0644, 0.4316], ["O", 0.9647, 0.3324, 0.6909], ["O", 0.5885, 0.9612, 0.1104], ["P", 0.5912, 0.1332, 0.39], ["O", 0.4594, 0.6486, 0.7681], ["O", 0.8683, 0.9137, 0.2172], ["Ga", 0.2309, 0.6443, 0.1718], ["P", 0.6339, 0.9353, 0.7778], ["Ga", 0.8503, 0.2726, 0.5999], ["O", 0.9189, 0.7539, 0.0931], ["O", 0.7865, 0.4223, 0.3214], ["Ga", 0.6184, 0.3003, 0.722], ["O", 0.6509, 0.9602, 0.5529], ["P", 0.4392, 0.5499, 0.2364], ["O", 0.2384, 0.1676, 0.5457], ["P", 0.6545, 0.8916, 0.0169], ["O", 0.8444, 0.0232, 0.4488], ["O", 0.1133, 0.9986, 0.2417], ["P", 0.931, 0.1178, 0.4052], ["O", 0.0172, 0.3747, 0.0517], ["O", 0.2924, 0.7503, 0.2725], ["O", 0.4727, 0.4992, 0.5408], ["O", 0.8047, 0.3574, 0.078], ["O", 0.7971, 0.4059, 0.5318], ["O", 0.326, 0.2814, 0.196], ["P", 0.4614, 0.1101, 0.7896], ["O", 0.2855, 0.6035, 0.6542], ["O", 0.7539, 0.9341, 0.7473], ["N", 0.1943, 0.0222, 0.9636], ["O", 0.5106, 0.3072, 0.6131], ["O", 0.0342, 0.8639, 0.3937], ["P", 0.7201, 0.9613, 0.4501], ["P", 0.2786, 0.0844, 0.6244], ["P", 0.683, 0.531, 0.8292], ["O", 0.3698, 0.1419, 0.7066], ["O", 0.2588, 0.7065, 0.0321], ["N", 0.4753, 0.6416, 0.3335], ["O", 0.6104, 0.3853, 0.4348], ["O", 0.5231, 0.2111, 0.8251], ["N", 0.3744, 0.9358, 0.0668], ["P", 0.4956, 0.3797, 0.5106], ["O", 0.2739, 0.7216, 0.827], ["P", 0.3193, 0.0309, 0.9975], ["P", 0.1821, 0.714, 0.9305], ["O", 0.1813, 0.0458, 0.7176], ["O", 0.4783, 0.0937, 0.4493], ["O", 0.4011, 0.0415, 0.8847], ["O", 0.605, 0.7765, 0.012], ["O", 0.1473, 0.1945, 0.1272], ["O", 0.6997, 0.5698, 0.446], ["P", 0.0893, 0.9417, 0.9496], ["Ga", 0.1911, 0.4663, 0.9388], ["O", 0.6235, 0.4454, 0.759], ["P", 0.8899, 0.8854, 0.0953], ["O", 0.1004, 0.3972, 0.8343], ["P", 0.0128, 0.3149, 0.8029], ["O", 0.2588, 0.3337, 0.0024], ["O", 0.5989, 0.5515, 0.9277], ["O", 0.6563, 0.0201, 0.3481], ["O", 0.5565, 0.7152, 0.5831], ["P", 0.3234, 0.6142, 0.767], ["O", 0.927, 0.1357, 0.2806], ["N", 0.7848, 0.9062, 0.0214], ["O", 0.745, 0.2255, 0.7008], ["P", 0.5616, 0.7068, 0.7078], ["Ga", 0.7945, 0.4785, 0.1762], ["O", 0.9733, 0.0947, 0.6626], ["O", 0.0864, 0.6967, 0.2058], ["Ga", 0.5507, 0.6154, 0.4691], ["O", 0.0548, 0.3886, 0.2607], ["N", 0.9999, 0.9609, 0.0555], ["O", 0.5045, 0.4424, 0.2486], ["O", 0.1592, 0.5048, 0.1015], ["P", 0.11, 0.9661, 0.3639], ["Ga", 0.0234, 0.0938, 0.1532], ["O", 0.0734, 0.1969, 0.8139], ["Ga", 0.6056, 0.6278, 0.0544], ["P", 0.9629, 0.6689, 0.1875], ["P", 0.0493, 0.4516, 0.156], ["O", 0.9186, 0.2193, 0.4721], ["O", 0.5597, 0.8268, 0.7548], ["O", 0.428, 0.0072, 0.2597], ["O", 0.609, 0.9529, 0.9079], ["Ga", 0.3808, 0.9767, 0.431], ["O", 0.3187, 0.5172, 0.8524], ["O", 0.8041, 0.5207, 0.8516], ["P", 0.0553, 0.0833, 0.75], ["O", 0.4622, 0.6065, 0.122], ["N", 0.1053, 0.8185, 0.9224], ["O", 0.4084, 0.3312, 0.4346], ["O", 0.9247, 0.1832, 0.062], ["O", 0.4852, 0.8167, 0.2113], ["Ga", 0.4444, 0.3018, 0.2871], ["O", 0.5597, 0.2001, 0.2825], ["O", 0.7558, 0.845, 0.4142], ["O", 0.5476, 0.0277, 0.7333], ["O", 0.6692, 0.6477, 0.748], ["P", 0.2619, 0.2455, 0.0948], ["O", 0.8911, 0.6879, 0.2938], ["O", 0.4274, 0.8287, 0.4157], ["P", 0.9092, 0.3019, 0.0282], ["O", 0.7028, 0.591, 0.1566], ["O", 0.6732, 0.1869, 0.4613], ["O", 0.2267, 0.9519, 0.4069], ["O", 0.0215, 0.9969, 0.8449], ["O", 0.3366, 0.9791, 0.5887], ["O", 0.9103, 0.3078, 0.8957]]}, "run_times": ["r²SCAN and HSE06 on the channel's crystal in our DFT code (8 atoms): 8 s on 16 vCPUs (Intel Xeon).", "melt, quench and vibrations of the glass with PET-MAD, 6 runs (115 atoms): 1,122 to 2,436 s each on 4 vCPUs (AMD EPYC, Intel Xeon).", "r²SCAN relaxation of the glass in our DFT code, 6 runs (115 atoms): 440 to 986 s each on 16 vCPUs (Intel Xeon).", "levels of the glass in our DFT code, once with HSE06 and twice with dielectric-dependent PBE0, 6 runs (115 atoms): 444 to 763 s each on 16 vCPUs (Intel Xeon).", "melt and quench of the insulator on the channel with PET-MAD, 10 runs (285 atoms): 775 to 1,311 s each on 16 vCPUs (AMD EPYC, Intel Xeon).", "r²SCAN relaxation of the stack in our DFT code, 10 runs (381 atoms): 299 to 1,140 s each on 16 vCPUs (Intel Xeon)."]}